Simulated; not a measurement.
{"material": "rutile TiO₂ with 1 Al for Ti and 1 interstitial H in 8 formula units, in the lowest arrangement found, stress-free", "wanted": "its energy against competing phases", "series": ["rutile TiO₂ with n times 1 Al for Ti and 1 interstitial H, in the lowest arrangement found, stress-free: the share changes", "rutile TiO₂ with 1 M for Ti and 1 interstitial H in 8 formula units, in the lowest arrangement found, stress-free: M changes", "rutile TiO₂ with 1 Al for Ti in 8 formula units, made neutral, in the lowest arrangement found, stress-free: what makes it neutral changes"], "method": "Plane-wave PAW DFT in VASP 6.6.1 (a patched build, r10), at 0 K and without spin, in a neutral periodic cell, Ti₇AlHO₁₆. It has a cutoff of 600 eV, mostly the GW potentials, a correction for Pulay stress, and 16 k-points, moved a quarter of a step off Γ. The learned potential PET-MAD relaxed all 5 distinct arrangements of the added and missing atoms. It then searched for distortions from 184 shaken starts, and PBEsol relaxed its lowest 5 minima and went on from the lowest. The arrangements had two searches, of which the second and longer favoured symmetric ones, and replaced the first only if PBEsol put it 3 meV per formula unit lower. Each functional relaxed the atoms and the lattice itself, and went on downhill wherever a vibration at Γ was unstable, alone or with a strain, whose stiffness was taken from the learned potential. So only distortions with this cell's period were tried. Each other phase has its own search and relaxations, in a cell and on a k-mesh of its own. HSE06's energies are for the r²SCAN+rVV10 structures, as PBEsol's on a fine k-mesh plus the hybrid's change from it on a coarse one.", "definitions": "A formula unit is that of the undoped host, TiO₂, with its share of any added or missing atoms. Energies have no zero-point or thermal part, and no surfaces. A cell's framework is the bonds of the cations on Ti's sites, up to 1.3 times each one's mean length. The cell counts as its phase while it keeps most of the ideal framework's bonds, gains few others, and keeps roughly its shape, so it may be tilted, distorted, or rebuilt around a dopant. Coordinations are Hoppe's effective ones.", "known_errors": ["Against measurements, where the first method is judged by marks that were set beforehand.", "The enthalpy from undoped rutile to anatase, brookite and α-PbO₂-type TiO₂, in r²SCAN+rVV10, PBEsol, the LDA and HSE06: 3 changes are off by 169%, 287%, 240% and 305% of their mean size (mark 50%); the sign is right in 0, 0, 0 and 0 of 3 (mark 100%). That misses.", "Every method here puts undoped anatase, brookite and α-PbO₂-type TiO₂ below rutile, though all three are measured to lie above it.", "In four cases, finer k-meshes moved these energies by up to 1.5 meV per formula unit (6% of that difference), and HSE06's by up to 4 meV (1% of that one).", "A doped cell is one arrangement, and not an average over them. So the arrangement, and the cell's shape, can decide the sign of a change, and of a trend with the share.", "The learned potential slightly favours polar forms. Of the first 135 cells that were searched again from another seed, two ended lower, by 1 and 4 meV per formula unit. "], "the anatase phase's energy over the rutile one's, in meV per formula unit": {"r²SCAN+rVV10": 19.9, "PBEsol": -31.1, "LDA": -3.0, "HSE06": -58.6, "methods_agree_on_the_sign": "no"}, "changes": {"from": "rutile TiO₂, stress-free", "the anatase phase's energy over the rutile one's, in meV per formula unit": {"r²SCAN+rVV10": 24.2, "PBEsol": 31.7, "LDA": 31.6, "HSE06": 32.7, "methods_agree_on_the_sign": "yes"}}, "each_phase_in_r²SCAN+rVV10": {"rutile": {"space_group": "P1", "a_b_c_A": [4.637, 4.521, 2.942], "volume_per_formula_unit_A3": 30.84, "mean_bond_A_and_coordination": {"Al": [1.916, 6.0], "Ti": [1.945, 5.7], "H": [0.979, 1.0]}, "framework's_bonds": {"ideal": 48, "lost": 0, "new": 0}, "largest_shift_from_an_ideal_site_A": 0.23, "HSE06_gap_eV": 3.72}, "anatase": {"space_group": "P1", "a_b_c_A": [3.76, 3.768, 9.486], "volume_per_formula_unit_A3": 33.6, "mean_bond_A_and_coordination": {"Ti": [1.942, 5.8], "Al": [1.899, 6.0], "H": [0.976, 1.0]}, "framework's_bonds": {"ideal": 48, "lost": 0, "new": 0}, "largest_shift_from_an_ideal_site_A": 0.39, "HSE06_gap_eV": 3.67}}, "run_times": ["a search with the learned potential PET-MAD, 2 runs (25 atoms): 97 to 136 s each on 16 vCPUs (AMD EPYC).", "a search with the learned potential PET-MAD, 2 runs (25 atoms): 141 to 188 s each on 32 vCPUs (AMD EPYC).", "PBEsol relaxation in VASP, 8 runs (25 atoms): 120 to 385 s each on 16 vCPUs (AMD EPYC, Intel Xeon).", "PBEsol forces on displaced atoms in VASP, 18 runs (25 atoms): 682 to 1,403 s each on 16 vCPUs (AMD EPYC, Intel Xeon).", "r²SCAN+rVV10 relaxation in VASP, 2 runs (25 atoms): 1,034 to 1,135 s each on 16 vCPUs (AMD EPYC).", "PBEsol permittivity and Born charges by perturbation theory in VASP, 3 runs (25 atoms): 666 to 1,087 s each on 16 vCPUs (AMD EPYC).", "r²SCAN+rVV10 forces on displaced atoms in VASP, 13 runs (25 atoms): 608 to 1,342 s each on 16 vCPUs (AMD EPYC, Intel Xeon).", "r²SCAN+rVV10 relaxation under constant forces in VASP, 2 runs (25 atoms): 1,257 to 1,296 s each on 16 vCPUs (AMD EPYC).", "r²SCAN+rVV10 levels on a fine mesh in VASP (25 atoms): 473 s on 16 vCPUs (AMD EPYC).", "PBEsol relaxation under constant forces in VASP, 2 runs (25 atoms): 234 to 424 s each on 16 vCPUs (AMD EPYC, Intel Xeon).", "PBEsol levels on a fine mesh in VASP, 3 runs (25 atoms): 139 to 202 s each on 16 vCPUs (AMD EPYC, Intel Xeon).", "LDA relaxation in VASP, 2 runs (25 atoms): 156 to 602 s each on 16 vCPUs (AMD EPYC).", "LDA forces on displaced atoms in VASP, 10 runs (25 atoms): 113 to 732 s each on 16 vCPUs (AMD EPYC, Intel Xeon).", "LDA permittivity and Born charges by perturbation theory in VASP (25 atoms): 1,494 s on 16 vCPUs (AMD EPYC).", "LDA relaxation under constant forces in VASP, 2 runs (25 atoms): 289 to 321 s each on 16 vCPUs (AMD EPYC).", "LDA levels on a fine mesh in VASP (25 atoms): 125 s on 16 vCPUs (Intel Xeon).", "HSE06 single point in VASP, 2 runs (25 atoms): 491 to 694 s each on 32 vCPUs (AMD EPYC, Intel Xeon).", "dielectric-dependent hybrid single point in VASP (25 atoms): 340 s on 32 vCPUs (Intel Xeon)."]}